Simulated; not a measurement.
{"material": "amorphous Ho₀.₉Ti₀.₁O₁.₅₅ on Ge", "family": "amorphous insulators on silicon, germanium and other cubic channels", "design": {"channel": "Ge", "host": "Ho", "guest": "Ti", "share": 0.1, "nitrogen": 0}, "what": "one cell of amorphous Ho₀.₉Ti₀.₁O₁.₅₅", "formula": "Ho36Ti4O62", "method": "Quenched from the melt with the learned potential PET-MAD, which also gave the vibrations, and relaxed with its cell in r²SCAN (our DFT code). The gap with vibrations is from one snapshot, so its difference from the gap at rest is noisy. A gap is at Γ. It passes over one filled level for every 20 anions, and up to as many empty ones that are spread over fewer than ten atoms. The optical permittivity is from r²SCAN in VASP.", "check_against_measurements": {"summary": "This method failed its check, against internal photoemission from one group on 12 channels and photoemission from seven groups on silicon. Between channels, a change in the insulator's conduction edge over the channel's valence edge was 0.68 eV off (root mean square), where 0.5 was allowed and predicting no change gives 0.70. A change of insulator was 0.69 eV off for electrons, against 0.64, and 0.87 for holes, against 0.92. Without silica, both were about twice as far off as predicting no change. Against internal photoemission, the conduction edges of insulators other than silica lay 0.5 eV too low on silicon, on average, and 0.5 eV too high on germanium. Barriers for holes were 0.7 eV too high on average, and Al₂O₃'s and HfO₂'s on silicon 0.9 to 2.3 eV too high. Nine of the alloy channels weren't compared, SiGe among them. The channel's gap, which the barrier for electrons subtracts, is unchecked, as are the density, the permittivity and the bonds.", "properties": {}}, "known_limit": "Where our DFT code holds a lanthanide's 4f shell in the core, it uses pslibrary's PAW files with an added f projector. That projector was set by agreement with VASP, so a repeat in VASP isn't wholly independent.", "caveats": ["The learned potential treated Ho as Y. DFT has Ho with its 4f shell in the core, so the edges leave out any 4f levels.", "By our own rule, a cell is partly crystallised if its cations' strongest Bragg peak is over half a perfect crystal's. Glassy ones have 0.15 to 0.4 of it, and some lie between.", "The hybrid's gaps of these glasses can miss those of real films by about 2 eV either way. Silica's is 9.9 eV against a measured 8.9 (Afanas'ev and Stesmans, 2000)."], "quench_ps": 14.1, "partly_crystallised": false, "density_g_cm3": 8.012, "optical_permittivity_zz": 3.916, "gap_ev": {"r2scan": 3.929, "hse06": 5.191, "dielectric_dependent_pbe0": 6.013, "dielectric_dependent_pbe0_with_vibrations": 5.77}, "cations": {"Ho": {"anions_around": 6.361, "median_bond_angstrom": 2.265}, "Ti": {"anions_around": 5.25, "median_bond_angstrom": 1.919}}, "largest_force_left_ev_angstrom": 0.039, "structure_from_learned_potential": {"lattice_angstrom": [[11.482, 0.0, 0.0], [0.0, 11.482, 0.0], [0.0, 0.0, 11.482]], "sites_fractional": [["Ho", 0.7743, 0.8163, 0.3644], ["Ho", 0.1858, 0.7053, 0.9785], ["O", 0.2377, 0.485, 0.4099], ["Ho", 0.6862, 0.4037, 0.6058], ["Ho", 0.1411, 0.8677, 0.4594], ["O", 0.487, 0.4243, 0.569], ["O", 0.6237, 0.7651, 0.245], ["Ho", 0.9466, 0.2572, 0.8637], ["O", 0.8443, 0.8648, 0.1652], ["O", 0.8754, 0.0486, 0.5014], ["Ho", 0.1382, 0.9739, 0.848], ["O", 0.6486, 0.682, 0.8816], ["O", 0.8874, 0.4174, 0.5094], ["Ho", 0.1138, 0.3984, 0.5503], ["Ho", 0.3794, 0.173, 0.8303], ["Ho", 0.5919, 0.5632, 0.2934], ["Ho", 0.4066, 0.9411, 0.0132], ["Ti", 0.2872, 0.369, 0.2959], ["O", 0.983, 0.1664, 0.1262], ["O", 0.9557, 0.7409, 0.696], ["Ho", 0.6604, 0.2285, 0.3379], ["O", 0.8135, 0.8497, 0.8849], ["O", 0.5182, 0.0621, 0.8991], ["O", 0.2871, 0.9949, 0.4819], ["O", 0.7938, 0.299, 0.749], ["Ti", 0.8365, 0.4392, 0.3598], ["O", 0.6714, 0.414, 0.3898], ["O", 0.5335, 0.909, 0.6493], ["Ho", 0.0986, 0.5966, 0.3254], ["O", 0.4371, 0.8242, 0.8563], ["Ho", 0.1763, 0.2205, 0.0743], ["Ho", 0.7019, 0.4497, 0.0008], ["O", 0.8525, 0.2869, 0.303], ["Ho", 0.1882, 0.1258, 0.5835], ["Ho", 0.2234, 0.4258, 0.8463], ["O", 0.7873, 0.1486, 0.9813], ["O", 0.075, 0.5768, 0.8773], ["O", 0.0526, 0.2208, 0.4681], ["O", 0.5251, 0.213, 0.6904], ["Ho", 0.3566, 0.5728, 0.5283], ["Ho", 0.6608, 0.1836, 0.8338], ["O", 0.0903, 0.3431, 0.9567], ["O", 0.6801, 0.3294, 0.1506], ["O", 0.715, 0.2294, 0.5274], ["Ho", 0.6359, 0.04, 0.5571], ["O", 0.3259, 0.2989, 0.9651], ["O", 0.2022, 0.8014, 0.8113], ["O", 0.2301, 0.5011, 0.6682], ["O", 0.7331, 0.031, 0.728], ["O", 0.3046, 0.2223, 0.212], ["Ho", 0.8892, 0.9802, 0.9975], ["O", 0.0648, 0.8859, 0.013], ["Ho", 0.0032, 0.4918, 0.0652], ["Ho", 0.6205, 0.8862, 0.8244], ["O", 0.0813, 0.9645, 0.6263], ["O", 0.7737, 0.1034, 0.2144], ["Ho", 0.3899, 0.7724, 0.2628], ["O", 0.9443, 0.4987, 0.2586], ["O", 0.976, 0.7618, 0.3761], ["Ho", 0.3755, 0.0978, 0.3386], ["O", 0.1682, 0.4072, 0.1975], ["O", 0.4562, 0.645, 0.3891], ["O", 0.2997, 0.2652, 0.4447], ["O", 0.3533, 0.7582, 0.0759], ["O", 0.2104, 0.7587, 0.3144], ["O", 0.4284, 0.422, 0.2445], ["O", 0.5031, 0.1674, 0.4634], ["Ho", 0.8917, 0.9276, 0.6626], ["Ho", 0.1291, 0.6646, 0.6984], ["Ho", 0.0367, 0.8343, 0.1993], ["Ti", 0.4306, 0.2751, 0.5707], ["O", 0.7717, 0.5571, 0.6821], ["O", 0.5297, 0.1529, 0.214], ["O", 0.9745, 0.067, 0.8446], ["O", 0.2588, 0.0658, 0.9745], ["O", 0.8685, 0.3582, 0.0186], ["O", 0.6548, 0.9748, 0.3809], ["O", 0.0851, 0.6552, 0.1344], ["O", 0.5732, 0.3307, 0.929], ["O", 0.2814, 0.0408, 0.7362], ["Ho", 0.7187, 0.7378, 0.0733], ["Ho", 0.6202, 0.9807, 0.1985], ["Ho", 0.9593, 0.1167, 0.3326], ["Ho", 0.4777, 0.2968, 0.1004], ["O", 0.7698, 0.6098, 0.3783], ["O", 0.6, 0.8834, 0.0302], ["O", 0.841, 0.5941, 0.0086], ["O", 0.0863, 0.9821, 0.3106], ["O", 0.7841, 0.8165, 0.5517], ["O", 0.302, 0.2689, 0.6745], ["Ho", 0.8926, 0.2198, 0.5851], ["Ho", 0.3563, 0.8748, 0.6824], ["O", 0.2676, 0.7396, 0.5765], ["O", 0.3158, 0.5699, 0.9172], ["Ho", 0.8748, 0.642, 0.5446], ["Ti", 0.8244, 0.2294, 0.1219], ["Ho", 0.4714, 0.6597, 0.9546], ["Ho", 0.838, 0.6629, 0.8287], ["O", 0.0488, 0.2857, 0.6989], ["O", 0.591, 0.5766, 0.0961], ["O", 0.4202, 0.9505, 0.2151], ["O", 0.0566, 0.5818, 0.5256]]}, "structure_after_r2scan": {"lattice_angstrom": [[11.532, 0.104, 0.135], [0.104, 11.49, -0.054], [0.135, -0.054, 11.14]], "sites_fractional": [["Ho", 0.7712, 0.8178, 0.3688], ["Ho", 0.1947, 0.7037, 0.9768], ["O", 0.2368, 0.483, 0.4064], ["Ho", 0.6876, 0.408, 0.6058], ["Ho", 0.1372, 0.8713, 0.4591], ["O", 0.487, 0.4229, 0.5807], ["O", 0.627, 0.7627, 0.2503], ["Ho", 0.9482, 0.2534, 0.863], ["O", 0.8407, 0.8663, 0.168], ["O", 0.8711, 0.0457, 0.5011], ["Ho", 0.1358, 0.9714, 0.8474], ["O", 0.6483, 0.6942, 0.8746], ["O", 0.889, 0.4144, 0.5096], ["Ho", 0.1093, 0.395, 0.543], ["Ho", 0.3765, 0.16, 0.8332], ["Ho", 0.5981, 0.5676, 0.2925], ["Ho", 0.4051, 0.942, 0.021], ["Ti", 0.2882, 0.3651, 0.2918], ["O", 0.9835, 0.1647, 0.1201], ["O", 0.9594, 0.7423, 0.695], ["Ho", 0.6574, 0.2372, 0.3375], ["O", 0.8114, 0.8561, 0.8842], ["O", 0.5209, 0.07, 0.9181], ["O", 0.2827, 0.992, 0.4775], ["O", 0.7958, 0.3, 0.7503], ["Ti", 0.8395, 0.4417, 0.3582], ["O", 0.6725, 0.42, 0.3965], ["O", 0.529, 0.9217, 0.6523], ["Ho", 0.1022, 0.5975, 0.3237], ["O", 0.4348, 0.8293, 0.8578], ["Ho", 0.1762, 0.2225, 0.0749], ["Ho", 0.7048, 0.4497, 0.9994], ["O", 0.8506, 0.2879, 0.2992], ["Ho", 0.1839, 0.1296, 0.5865], ["Ho", 0.2343, 0.4228, 0.8443], ["O", 0.7885, 0.1541, 0.9791], ["O", 0.0897, 0.5742, 0.8794], ["O", 0.049, 0.216, 0.4573], ["O", 0.5226, 0.2026, 0.6951], ["Ho", 0.355, 0.5638, 0.5277], ["Ho", 0.6605, 0.1863, 0.8358], ["O", 0.0932, 0.3411, 0.9491], ["O", 0.6772, 0.3347, 0.1516], ["O", 0.7141, 0.232, 0.5282], ["Ho", 0.6342, 0.0483, 0.5604], ["O", 0.3285, 0.294, 0.966], ["O", 0.2027, 0.8, 0.8085], ["O", 0.2242, 0.4933, 0.6623], ["O", 0.7306, 0.0332, 0.7311], ["O", 0.3038, 0.2155, 0.2135], ["Ho", 0.8872, 0.9836, 0.0004], ["O", 0.0596, 0.8856, 0.0113], ["Ho", 0.0056, 0.4955, 0.0555], ["Ho", 0.6185, 0.8911, 0.825], ["O", 0.0779, 0.9691, 0.6274], ["O", 0.7724, 0.1055, 0.2147], ["Ho", 0.3878, 0.7754, 0.2715], ["O", 0.952, 0.4972, 0.2582], ["O", 0.9734, 0.7592, 0.3795], ["Ho", 0.3787, 0.0992, 0.3429], ["O", 0.1735, 0.4041, 0.189], ["O", 0.4541, 0.6394, 0.3863], ["O", 0.2944, 0.2649, 0.4553], ["O", 0.3548, 0.7577, 0.0813], ["O", 0.2079, 0.7574, 0.3122], ["O", 0.4299, 0.4137, 0.2412], ["O", 0.5034, 0.1731, 0.4638], ["Ho", 0.8899, 0.9293, 0.6674], ["Ho", 0.1297, 0.6609, 0.6972], ["Ho", 0.031, 0.8299, 0.1981], ["Ti", 0.4291, 0.2753, 0.5804], ["O", 0.7742, 0.558, 0.6807], ["O", 0.5319, 0.1526, 0.2155], ["O", 0.9719, 0.0642, 0.8426], ["O", 0.256, 0.0627, 0.9749], ["O", 0.8721, 0.361, 0.0207], ["O", 0.6519, 0.9716, 0.3847], ["O", 0.0856, 0.6546, 0.1309], ["O", 0.577, 0.3395, 0.9261], ["O", 0.2786, 0.0365, 0.7322], ["Ho", 0.7178, 0.7409, 0.0729], ["Ho", 0.6218, 0.9836, 0.2], ["Ho", 0.954, 0.1114, 0.3287], ["Ho", 0.4807, 0.2904, 0.0946], ["O", 0.7722, 0.611, 0.377], ["O", 0.5949, 0.8799, 0.0326], ["O", 0.8419, 0.5954, 0.0026], ["O", 0.0797, 0.9764, 0.3077], ["O", 0.7817, 0.8149, 0.5616], ["O", 0.3015, 0.2688, 0.6898], ["Ho", 0.8914, 0.2188, 0.5819], ["Ho", 0.3556, 0.8716, 0.6786], ["O", 0.2692, 0.7329, 0.5737], ["O", 0.327, 0.5714, 0.907], ["Ho", 0.8781, 0.6446, 0.5417], ["Ti", 0.8276, 0.234, 0.1231], ["Ho", 0.4753, 0.6644, 0.9542], ["Ho", 0.8321, 0.6701, 0.8243], ["O", 0.049, 0.2732, 0.6907], ["O", 0.5961, 0.5824, 0.0925], ["O", 0.424, 0.9505, 0.2208], ["O", 0.0556, 0.5781, 0.5238]]}, "run_times": ["r²SCAN and HSE06 on the channel's crystal in our DFT code (8 atoms): 44 s on 16 vCPUs (Intel Xeon).", "melt, quench and vibrations of the glass with PET-MAD, 6 runs (102 atoms): 1,034 to 1,215 s each on 4 vCPUs (Intel Xeon).", "r²SCAN relaxation of the glass in our DFT code, 6 runs (102 atoms): 118 to 416 s each on 16 vCPUs (AMD EPYC, Intel Xeon).", "levels of the glass in our DFT code, once with HSE06 and twice with dielectric-dependent PBE0, 6 runs (102 atoms): 356 to 651 s each on 16 vCPUs (AMD EPYC, Intel Xeon).", "melt and quench of the insulator on the channel with PET-MAD, 10 runs (224 atoms): 437 to 1,447 s each on 16 vCPUs (AMD EPYC, Intel Xeon).", "r²SCAN relaxation of the stack in our DFT code, 10 runs (224 atoms): 408 to 988 s each on 16 vCPUs (AMD EPYC, Intel Xeon)."]}